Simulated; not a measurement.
{"formula": "Ag2PbO2", "space_group": "C2/c", "property": "infrared spectrum", "method": {"name": "r²SCAN, from the harmonic vibrations at Γ and the Born charges", "program": "dft", "known_error": "In our tests of r²SCAN on 200 measured infrared and Raman lines of 41 crystals, half of the frequencies were within 1.6% and nine in ten within 7%, soft ones worst, but no intensity was compared with a measurement."}, "notes": ["By symmetry, the optical modes are 4Ag + 5Bg, seen in Raman spectra alone; and 9Au + 9Bu, seen in infrared spectra alone.", "Only a few kinds of bond are examined in naming a mode's motion, so it may also stretch others.", "The lines are at their harmonic, transverse frequencies. Stability away from Γ wasn't calculated. Intensities are areas, averaged over directions and for a mole of the formula as it's written. A relative one has the largest as 100, and is null where symmetry forbids the line. Brackets give the direction of the field that is absorbed. Only the main shares of the kinetic energy are given.", "The values leave out spin–orbit coupling.", "The remaining notes are on the crystal's structure and ground state.", "r²SCAN puts Cu's and Ag's filled d levels too high, so such a compound's gap is typically 0.8 to 1.5 eV too narrow, and can close."], "caution": "Some of these results are doubtful; see the notes after them.", "values": {"infrared_active_lines": 18, "strongest_line_cm-1": 294, "its_intensity_km_per_mol": 761, "total_intensity_km_per_mol": 2427, "highest_polar_longitudinal_frequency_cm-1": 534, "lines": [{"frequency_cm-1": 39, "symmetry": "Bu (⊥ b)", "relative_intensity": 0, "raman_active": false, "kinetic_energy": "Ag 77%, Pb 17%"}, {"frequency_cm-1": 55, "symmetry": "Au (∥ b)", "relative_intensity": 0, "raman_active": false, "kinetic_energy": "Ag 88%"}, {"frequency_cm-1": 62, "symmetry": "Bg", "relative_intensity": null, "raman_active": true, "kinetic_energy": "Pb 97%"}, {"frequency_cm-1": 65, "symmetry": "Bu (⊥ b)", "relative_intensity": 0, "raman_active": false, "kinetic_energy": "Ag 84%, Pb 16%"}, {"frequency_cm-1": 70, "symmetry": "Bu (⊥ b)", "relative_intensity": 2, "raman_active": false, "kinetic_energy": "Ag 71%, Pb 28%"}, {"frequency_cm-1": 71, "symmetry": "Au (∥ b)", "relative_intensity": 0, "raman_active": false, "kinetic_energy": "Ag 100%"}, {"frequency_cm-1": 81, "symmetry": "Au (∥ b)", "relative_intensity": 0, "raman_active": false, "kinetic_energy": "Ag 86%"}, {"frequency_cm-1": 84, "symmetry": "Bu (⊥ b)", "relative_intensity": 0, "raman_active": false, "kinetic_energy": "Ag 85%"}, {"frequency_cm-1": 86, "symmetry": "Bu (⊥ b)", "relative_intensity": 0, "raman_active": false, "kinetic_energy": "Ag 86%"}, {"frequency_cm-1": 95, "symmetry": "Au (∥ b)", "relative_intensity": 0, "raman_active": false, "kinetic_energy": "Ag 99%"}, {"frequency_cm-1": 103, "symmetry": "Bg", "relative_intensity": null, "raman_active": true, "kinetic_energy": "Pb 98%"}, {"frequency_cm-1": 115, "symmetry": "Au (∥ b)", "relative_intensity": 0, "raman_active": false, "kinetic_energy": "Ag 77%"}, {"frequency_cm-1": 118, "symmetry": "Ag", "relative_intensity": null, "raman_active": true, "kinetic_energy": "Pb 98%"}, {"frequency_cm-1": 155, "symmetry": "Au (∥ b)", "relative_intensity": 0, "raman_active": false, "kinetic_energy": "Ag 72%, Pb 15%"}, {"frequency_cm-1": 158, "symmetry": "Bu (⊥ b)", "relative_intensity": 15, "raman_active": false, "kinetic_energy": "Ag 59%, Pb 25%, O 15%"}, {"frequency_cm-1": 279, "symmetry": "Bg", "relative_intensity": null, "raman_active": true, "kinetic_energy": "O 96%", "motion": "stretches Pb–O"}, {"frequency_cm-1": 294, "symmetry": "Bu (⊥ b)", "relative_intensity": 100, "raman_active": false, "kinetic_energy": "O 87%", "motion": "stretches Pb–O"}, {"frequency_cm-1": 305, "symmetry": "Ag", "relative_intensity": null, "raman_active": true, "kinetic_energy": "O 99%", "motion": "stretches Pb–O"}, {"frequency_cm-1": 384, "symmetry": "Bg", "relative_intensity": null, "raman_active": true, "kinetic_energy": "O 100%", "motion": "stretches Ag–O"}, {"frequency_cm-1": 385, "symmetry": "Au (∥ b)", "relative_intensity": 27, "raman_active": false, "kinetic_energy": "O 94%", "motion": "stretches Pb–O"}, {"frequency_cm-1": 392, "symmetry": "Ag", "relative_intensity": null, "raman_active": true, "kinetic_energy": "O 100%", "motion": "stretches Ag–O"}, {"frequency_cm-1": 436, "symmetry": "Bg", "relative_intensity": null, "raman_active": true, "kinetic_energy": "O 99%", "motion": "stretches Ag–O and Pb–O"}, {"frequency_cm-1": 450, "symmetry": "Bu (⊥ b)", "relative_intensity": 10, "raman_active": false, "kinetic_energy": "O 81%, Ag 19%", "motion": "stretches Ag–O"}, {"frequency_cm-1": 469, "symmetry": "Bu (⊥ b)", "relative_intensity": 94, "raman_active": false, "kinetic_energy": "O 85%", "motion": "stretches Ag–O and Pb–O"}, {"frequency_cm-1": 478, "symmetry": "Au (∥ b)", "relative_intensity": 46, "raman_active": false, "kinetic_energy": "O 85%", "motion": "stretches Ag–O"}, {"frequency_cm-1": 479, "symmetry": "Au (∥ b)", "relative_intensity": 22, "raman_active": false, "kinetic_energy": "O 86%", "motion": "stretches Ag–O and Pb–O"}, {"frequency_cm-1": 481, "symmetry": "Ag", "relative_intensity": null, "raman_active": true, "kinetic_energy": "O 99%", "motion": "stretches Ag–O and Pb–O"}]}, "structure": {"cell": {"a": 9.174, "b": 8.901, "c": 6.084, "beta": 134.66}, "sites": [["Ag", "4a", 0, 0, 0], ["Ag", "4c", 0.25, 0.25, 0], ["Pb", "4e", 0, 0.3811, 0.25], ["O", "8f", 0.1915, 0.4451, 0.1209]], "relaxed_in": "r²SCAN", "starting_structure": "a measured one from the Crystallography Open Database"}, "ground_state": {"method": "r²SCAN", "program": "dft", "energy_above_hull_meV_per_atom": 0, "magnetic_order": "none"}, "notes_on_the_results": {"notes": ["The second strongest line, at 469 cm⁻¹, is 94% as strong as the strongest, so a small error could make them change places.", "The Born charges, as means over directions and each element's atoms, are 0.93 for Ag, 2.95 for Pb and −2.41 for O. A line's dipole needn't follow from the mean Born charges, since their principal values run from 0.32 to 1.95 for Ag, from 2.53 to 3.75 for Pb and from −2.97 to −1.69 for O.", "The remaining notes are on the crystal's structure and ground state.", "Its cell's a ends 6% longer than in the measured structure from which it began, which is beyond the usual error."]}, "run_times": {"this_property": ["r²SCAN DFPT Γ-point phonons, permittivity and Born charges with their ground state (10 atoms, 90 k-points, further k-points of its own for the field's response): 33 s on 16 vCPUs (AMD EPYC)."]}}